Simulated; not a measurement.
{"formula": "RbK2In3I6", "space_group": "C2/m", "property": "Bader charges", "method": {"name": "r²SCAN+rVV10, with Bader's analysis of the density", "program": "our DFT code", "known_error": "In our tests on over 100 crystals, our DFT code's and VASP's mean charges of an element differed by 0.01 e in the median, and by about 0.3 e at most, in perchlorates, where our DFT code's match a calculation with all the electrons."}, "notes": ["A Bader charge is not an oxidation state: in a salt it's usually smaller, and in an alloy it also counts how the atoms share the space.", "Our own script averages the atoms' charges, and gives any maximum of the density on a bond between two like atoms of a non-metal or metalloid to those atoms.", "The values leave out spin–orbit coupling.", "The remaining notes are on the crystal's structure and ground state.", "The gap of a halide in r²SCAN+rVV10 is typically 25 to 35% too narrow, by our tests."], "values": {"mean_charges_e": {"Rb": 0.81, "K": 0.82, "In": 0.64, "I": -0.73}, "mean_basin_volumes_Å3": {"Rb": 29.8, "K": 23.0, "In": 33.4, "I": 57.1}}, "structure": {"cell": {"a": 21.646, "b": 4.952, "c": 9.96, "beta": 103.31}, "sites": [["Rb", "2a", 0, 0, 0], ["K", "4i", 0.332, 0, 0.6626], ["In", "2c", 0, 0, 0.5], ["In", "4i", 0.334, 0, 0.1666], ["I", "4i", 0.1666, 0, 0.5871], ["I", "4i", 0.1722, 0, 0.0891], ["I", "4i", 0.4973, 0, 0.7394]], "relaxed_in": "r²SCAN+rVV10", "starting_structure": "a calculated one from the Alexandria database"}, "ground_state": {"method": "r²SCAN+rVV10", "program": "our DFT code", "energy_above_hull_meV_per_atom": 46, "magnetic_order": "none"}, "run_times": {"this_property": ["Our DFT code, r²SCAN+rVV10 single point with Bader charges (12 atoms, 96 k-points): 22 s on 16 vCPUs (Intel Xeon)."]}}